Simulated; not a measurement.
{"formula": "SrLaAgTe3", "space_group": "Cmcm", "property": "band gap", "method": {"name": "HSE06, without phonons or spin–orbit coupling, but for the values that name the coupling", "program": "dft", "known_error": "In our tests on 80 compounds of Cu or Ag, HSE06 missed the measured gap by 0.35 eV on average, and was usually too narrow."}, "notes": ["HSE06's band edges were sought on its k-mesh, at points where the ground state's bands lie at or near their edges, and where its own levels pointed to a narrower gap. So a place that symmetry doesn't fix is usually taken from those bands, and is only rough.", "The change that spin–orbit coupling makes to the gap is from HSE06 made self-consistent with it.", "Coordinates of k are in the reciprocal axes of the conventional cell."], "values": {"band_gap_eV": 1.55, "gap_type": "indirect", "valence_top_at": "Γ", "conduction_bottom_at": "zone-boundary point k = (0, 1, 0)", "least_direct_gap_eV": 1.84, "least_direct_gap_at": "near k = (0, 0.52, 0)", "band_gap_with_spin_orbit_eV": 1.34, "least_direct_gap_with_spin_orbit_eV": 1.65}, "structure": {"cell": {"a": 4.508, "b": 14.776, "c": 11.766}, "sites": [["Ag", "4c", 0, 0.4744, 0.25], ["Sr", "4c", 0, 0.7579, 0.25], ["La", "4a", 0, 0, 0], ["Te", "4c", 0, 0.0909, 0.25], ["Te", "8f", 0, 0.3536, 0.0668]], "relaxed_in": "r²SCAN+rVV10", "starting_structure": "a calculated one from the Alexandria database"}, "ground_state": {"method": "r²SCAN+rVV10", "program": "dft", "energy_above_hull_meV_per_atom": 15, "band_gap_eV": 1.3, "band_gap_with_spin_orbit_eV": 1.12, "magnetic_order": "none"}, "run_times": {"this_property": ["HSE06 single point with band energies (12 atoms, 48 k-points, bands at 1 k-point): 29 s on 32 vCPUs (AMD EPYC).", "HSE06 single point with band energies (12 atoms, 12 k-points, bands at 1 k-point): 17 s on 16 vCPUs (AMD EPYC).", "HSE06+SOC single point with band energies (12 atoms, 12 k-points, bands at 1 k-point): 77 s on 32 vCPUs (AMD EPYC).", "Together these used 61 vCPU-minutes."]}}